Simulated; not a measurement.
{"formula": "Ba5Sr4In4", "space_group": "I4/m", "property": "magnetic ground state among collinear orders", "method": {"name": "r²SCAN", "program": "dft", "known_error": "On metals with no moment on V to Ni or in an f shell in our tests, it told rightly whether a magnet has a net moment or is an antiferromagnet in 4 of 7, gave moments to 7 of 18 that have no magnetic order, and made weak magnets' moments several times too large. Its competing phases and elements may have used any of our builds. Put on one zero, their energies agreed within 0.13 meV per atom in nine of ten, but about one magnetic run in fifty ended in another state."}, "notes": ["The moments are spins alone, and a site's is that within a sphere whose radius is about 0.4 of its atom's shortest bond.", "A label such as Ba1 counts that element's sites, in the structure's order.", "The polarisation is averaged over about 0.1 eV."], "caution": "Some of these results are doubtful; see the notes after them.", "values": {"magnetic_order": "ferromagnetic", "kind_of_order_is_decided_in_this_method": false, "net_moment_μB_per_formula_unit": 0.91, "magnetisation_T": 0.019, "site_moments_μB": {"Ba1": 0.05}, "spin_polarisation_at_fermi_level_percent": 10, "list_of_orders": [{"order": "parallel spins", "energy_meV_per_magnetic_atom": 0}, {"order": "no moments", "energy_meV_per_magnetic_atom": 6.7}]}, "structure": {"cell": {"a": 13.822, "c": 5.928}, "sites": [["Ba", "2a", 0, 0, 0], ["Ba", "8h", 0.1149, 0.3733, 0], ["Sr", "8h", 0.3143, 0.6095, 0], ["In", "8h", 0.1042, 0.7627, 0]], "relaxed_in": "r²SCAN", "starting_structure": "a calculated one, made by putting other elements into a structure from the Materials Project or the Crystallography Open Database and relaxing it with the learned potential PET-OMat"}, "ground_state": {"method": "r²SCAN", "program": "dft", "energy_above_hull_meV_per_atom": 21}, "notes_on_the_results": {"notes": ["By their coarse meshes of k-points, the list's energies can be several meV off.", "The magnetic order is undecided, since a rougher run with opposed spins, which are slight within the atomic spheres, ended near or below parallel spins and wasn't followed up. The values are for the lowest of the other states. DFT often gives a metal weak moments that the real one lacks, so this one's may not be real.", "No state is clearly lower than this one, of those found from five collinear starts. The list's distances and energies, per Ba or Sr atom, are from rougher runs with fewer k-points, on the structure relaxed from parallel spins. With the two compared states relaxed and with the full k-points, the best other state lies 6.8 meV per Ba or Sr atom higher. Most of the moment lies outside the spheres of the atoms that count as magnetic, so these energies aren't couplings between those atoms' spins. One rougher run, whose opposed spins are slight within the atomic spheres, ended 0.8 meV per Ba or Sr atom below parallel spins, and isn't counted among the other states. So parallel spins may lead by less or not at all."]}}